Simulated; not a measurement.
{"formula": "Zr2Co3Ni", "space_group": "R-3m", "property": "magnetic moments under pressure", "method": {"name": "r²SCAN, from cells of slightly less and more volume with the shape and atoms relaxed, at 0 K", "program": "dft", "known_error": "In our tests of r²SCAN on three strongly magnetic metals, the net moment's fall with pressure was within 12% of the measured one in two of them, but three times too small in YFe₂, and in 29 crystals whose d ln m/d ln V was 1 or more, another meta-GGA found no magnetic order in half, and typically differed by a factor of two in the rest."}, "notes": ["The remaining notes are on the crystal's structure and ground state.", "r²SCAN puts the magnetic metals Cr, Fe and Co too low in energy beside many of their compounds, so one that has been made can seem unstable, most of all where that element is among its competing phases.", "r²SCAN can give a metal moments that are too large, or that the real one lacks, and can choose the wrong order."], "structure": {"cell": {"a": 4.823, "c": 12.519}, "sites": [["Zr", "6c", 0, 0, 0.3804], ["Co", "9d", 0.5, 0, 0.5], ["Ni", "3a", 0, 0, 0]], "relaxed_in": "r²SCAN", "starting_structure": "a calculated one from the Alexandria database"}, "values": {"log_moment_slope_with_log_volume": 1.74, "hydrostatic_bulk_modulus_GPa": 155}, "ground_state": {"method": "r²SCAN", "program": "dft", "energy_above_hull_meV_per_atom": 36, "magnetic_order": "ferromagnetic"}, "notes_on_the_results": {"notes": ["With 2% less and more volume (steps of 0.02 in ln V), and the shape and atoms relaxed, in the same magnetic order, the pressure changes by +3.23 and −2.97 GPa, which is a bulk modulus of 155 GPa. Each 1% of volume changes a by 0.25% and c by 0.51%.", "The integral of the spin density's size, which is 1.01 μB per atom, changes by −3.62% when squeezed and by +3.34% when stretched, so d ln m/d ln V is 1.74. The net moment changes by −0.094 and +0.079 μB per formula unit."]}, "run_times": {"this_property": ["r²SCAN relaxation in a fixed cell, 5 runs (6 atoms, 10×10×10 k-mesh, spin-polarised): from 11 s (1 step) to 37 s (3 steps) on 16 vCPUs (Intel Xeon), summing to 95 s."]}}